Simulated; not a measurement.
{"formula": "La6IrPt5", "space_group": "C2/m", "property": "optical response and colour of a metal", "method": {"name": "r²SCAN", "program": "dft", "known_error": "In our tests on 21 metals, its reflectance near 633 nm missed the measured one by 4 percentage points in the median, but by 19 to 28 in copper, TiN and AuAl₂, and in an earlier test by 38 in VN."}, "notes": ["The spectrum is that of independent particles, without local fields or spin–orbit coupling. The free electrons' damping isn't calculated, but taken as 0.1 eV. The transitions between bands are smeared by 0.1 eV, and their lifetimes, which would smooth peaks and dips, are left out.", "A reflectance is a flat surface's at normal incidence, and the colour is that of its mirror reflection in daylight. They and ε are means over polarisations. The film is free-standing and has that mean ε, and the sunlight is AM1.5G. The sphere is far smaller than the wavelength, and a value for a range is a mean over photon energy. The dip is the lowest clear local minimum from 390 to 750 nm, and its place is only rough.", "r²SCAN misplaces the f levels of La, so the transitions from or to them are unreliable.", "The lowest plasmon is taken as the first energy at which ε₁ rises through zero with an ε₂ under 2, or under 5 if that zero is sharp. The strongest peak of energy loss can lie far higher."], "values": {"unscreened_plasma_energy_of_free_electrons_eV": 4.69, "least_unscreened_plasma_energy_over_polarisations_eV": 4.59, "polarisation_of_plasmon_and_onset": "none, as they are those of the mean ε", "lowest_plasmon_eV": 1.02, "interband_onset_eV": null, "width_of_clear_window_above_plasmon_eV": 0.0, "reflectance_percent": {"450 nm": 40, "550 nm": 57, "633 nm": 65, "650 nm": 63}, "permittivity_at_633_nm": {"ε1": -8.5, "ε2": 28}, "dip_in_reflectance": {"wavelength_nm": 510, "reflectance_percent": 29}, "interband_ε2": {"0.5 eV": 3.1, "0.75 eV": 1.2, "1 eV": 1.1, "1.25 eV": 8.1, "1.5 eV": 23, "2 eV": 24, "3 eV": 16, "5 eV": 9.2}, "plasmonic_quality_−ε1/ε2_at_633_nm": 0.31, "colour_CIELAB": {"L*": 78, "a*": 14, "b*": 15, "C*": 21}, "sunlight_absorbed_by_an_opaque_piece_percent": 47, "daylight_through_a_10_nm_film_percent": 37, "width_of_hyperbolic_range_eV": 0.0, "absorption_of_a_small_sphere_in_water_um2_per_um3": {"400 to 700 nm": 15, "700 to 1350 nm": 6.2}, "mean_interband_ε2_from_800_to_2500_nm": 6.3}, "structure": {"cell": {"a": 7.337, "b": 12.681, "c": 7.331, "beta": 109.49}, "sites": [["La", "4i", 0.2425, 0, 0.7526], ["La", "8j", 0.2438, 0.1625, 0.2445], ["Ir", "2a", 0, 0, 0], ["Pt", "2d", 0, 0.5, 0.5], ["Pt", "4g", 0, 0.3339, 0], ["Pt", "4h", 0, 0.1702, 0.5]], "relaxed_in": "r²SCAN", "starting_structure": "a calculated one from the Alexandria database"}, "ground_state": {"method": "r²SCAN", "program": "dft", "energy_above_hull_meV_per_atom": 38, "magnetic_order": "none"}, "notes_on_the_results": {"notes": ["The free electrons' plasma energy is 4.69 eV (4.8 along b, 4.7 at 4° from a and 4.6 nearly perpendicular to the ab plane). With the transitions between bands, the lowest plasmon lies at 1.02 eV, where the mean ε₁ rises through zero and ε₂, with the free electrons' part, is 3.3. With such a loss a zero counts only if its width is under a fifth of its energy, and this one's width is 0.08 eV, which depends on the assumed damping.", "Up to 8 eV, the mean ε₂ of the transitions between bands has local peaks of 34 at 1.8 eV and 17 at 3.5 eV. It is already over 1 at 0.3 eV, the lowest energy that is looked at, so no onset is given. It is over 1 at the plasmon, so no clear window, in which it would stay under 1, opens there.", "Between 0.5 and 5 eV, a small sphere of it in water absorbs with its most prominent peak at 0.98 eV, where its cross-section for each volume is 31 μm² per μm³ and ε is −3.1 + 3.1i. By 5 eV that cross-section has risen further, to 58. The sphere's plasmon needs ε₁ near −3.5 and a small ε₂."]}, "run_times": {"this_property": ["r²SCAN single point with independent-particle optics (12 atoms, 192 k-points, 278 bands, k·p interpolation between the k-points): 5.6 min on 16 vCPUs (Intel Xeon)."]}}